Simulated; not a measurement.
{"title": "Diffusion of Pd through NbSi₂, by Nb vacancies", "series": ["Guests in NbSi₂, on the Nb site", "Pd in silicides, on a metal's site"], "method": "Plane-wave PAW DFT in our DFT code, in a neutral periodic cell of the ideal crystal, of fixed size, at 0 K, with no zero-point energy or spin–orbit coupling. The learned potential PET-OMat-S 1.0 proposed starting structures, and gives none of the values. r²SCAN relaxed them with quicker settings: a 2×2×2 k-mesh, a smearing of 0.2 eV, coarser grids, larger cores for a host's late metals, and plane waves that fade out around 390 eV. r²SCAN's energies are single points at those structures, on a 5×5×5 mesh (interpolated from a coarser one) with that cutoff at 390 eV and a search for lower electronic and magnetic states, and are extrapolated from a smearing of 0.1 eV to none. PBEsol, RPBE and optB86b-vdW gave single points on the coarse mesh, with spin only where r²SCAN has moments and with those structures stretched to each one's own lattice, and take r²SCAN's correction for the mesh.", "search": "The potential found 14 forms and tried 39 paths between them. r²SCAN then made 26 relaxations, screened the saddles that could matter by single points, and made 21 climbing-image elastic bands, from bent starts. No saddle's vibrations were calculated. The search allows one vacancy, within 5.9 Å of the guest, and at most one host atom on a wrong site, so it leaves out clusters of vacancies. This is diffusion through the perfect lattice, while in a real film grain boundaries are often much faster.", "definitions": "The migration barrier is the highest saddle of the lowest path found on which the guest can travel without end, over the defect's lowest form. The pair has to travel as a whole, so the vacancy must also get round the guest, or leave it and come back. A binding energy is positive where the two attract. The activation energies are the highest saddle over the lone guest on its site, with and without the cost of making the vacancy, and hold at low temperature while few guests are paired. But where a vacancy costs less than the binding energy, most guests on these sites are paired in equilibrium, so the one with equilibrium vacancies counts from the pair, and equals the migration barrier. Clusters aren't allowed for. A guest that prefers another sort of site has to pay that difference too. A removed host atom goes to a reservoir at either of two limits. Each is where the host meets that pure element (body-centred cubic Nb; diamond-cubic Si) or, if that comes first, where the other element's vacancies cost nothing. Each method has its own limits, which are named as in r²SCAN. These are outer bounds, which ignore antisites, the host's other compounds and any that the guest would form. A relaxation volume is by how much the defect would swell the crystal at a fixed shape (which the bulk modulus also assumes), and directions are on the conventional cell's three axes.", "known_errors": "Against measurements, the main method's activation energies with equilibrium vacancies, taken at a pure element's chemical potential or midway between the two and not at these records' narrower limits, were 51% off on average (2.25 eV, and at worst 101% too high, for Mo in MoSi₂) for 10 cases in TiC, ZrC, NbC, NiAl, MoSi₂, TiSi₂, CoSi₂ and TiN, and 9 were too high. That misses our mark for the values. The other functionals erred alike. The cell's size and the search's limits explain a part. The rest, which wasn't tested, is probably that real samples are off stoichiometry, and diffuse by clusters of defects or along boundaries. So diffusion in a real film may be many decades faster. The barrier wasn't checked apart from the other terms. In tests, a final mesh 1.6 times as dense moved 9 barriers by 0.01 eV on average (0.4% of their size, and 0.03 eV at most), and 21 vacancies' formation energies by 0.03 eV on average (1.4% of their size, and 0.13 eV at most). Cells of twice the size moved 14 barriers by 0.09 eV on average (3.0% of their size, and 0.39 eV at most), and 12 vacancies' formation energies by 0.07 eV on average (2.3% of their size, and 0.29 eV at most). VASP in our DFT code's place moved 7 barriers by 0.01 eV on average (0.3% of their size, and 0.02 eV at most), and 4 vacancies' formation energies by 0.01 eV on average (0.3% of their size, and 0.02 eV at most). The search can miss a lower path or form. Of 53 routes that a test searched again, twice as hard and with other potentials, 4 ended with a saddle or a resting form over 0.1 eV lower, and 2 with one that much higher, by up to 23% of the barrier. Binding energies are less sure in proportion. The denser mesh moved 7 of them by 0.03 eV on average (9% of their size, and 0.06 eV at most), and the larger cells moved 10 by 0.04 eV (10%, and 0.14 eV at most).", "doubts": ["Some of these results are doubtful; see the notes after them."], "host": {"name": "NbSi₂", "structure": "CrSi₂ type", "space_group": "P6_222 (180)", "r²SCAN lattice constants, Å": [4.795, 4.795, 6.582], "r²SCAN bulk modulus, GPa": 185, "supercell": "162 sites, at least 13.16 Å from their images", "formation energy, eV per atom": {"r²SCAN": -0.54, "PBEsol": -0.66, "RPBE": -0.53, "optB86b-vdW": -0.53}, "r²SCAN mean Bader charges, e": {"Nb": 0.9, "Si": -0.45}, "r²SCAN chemical potentials, in eV from the pure elements'": {"Nb-rich": {"Nb": 0.0, "Si": -0.8}, "Si-rich": {"Nb": -1.61, "Si": 0.0}}}, "values": {"migration barrier, eV": {"r²SCAN": 4.79, "PBEsol": 4.83, "RPBE": 4.55, "optB86b-vdW": 4.62}, "vacancy's formation energy, eV": {"against pure Nb": {"r²SCAN": 3.97, "PBEsol": 3.84, "RPBE": 3.58, "optB86b-vdW": 3.65}, "Nb-rich": {"r²SCAN": 3.97, "PBEsol": 3.84, "RPBE": 3.58, "optB86b-vdW": 3.65}, "Si-rich": {"r²SCAN": 2.36, "PBEsol": 1.87, "RPBE": 2.0, "optB86b-vdW": 2.05}}, "activation energy with equilibrium vacancies, eV": {"Nb-rich": {"r²SCAN": 8.47, "PBEsol": 8.44, "RPBE": 7.9, "optB86b-vdW": 8.04}, "Si-rich": {"r²SCAN": 6.86, "PBEsol": 6.47, "RPBE": 6.32, "optB86b-vdW": 6.44}}, "binding energy of the lowest pair, eV": {"r²SCAN": 0.29, "PBEsol": 0.23, "RPBE": 0.23, "optB86b-vdW": 0.23}, "activation energy at a fixed concentration of vacancies, eV": {"r²SCAN": 4.5, "PBEsol": 4.6, "RPBE": 4.32, "optB86b-vdW": 4.39}, "r²SCAN binding energy of a pair 5.0 Å apart, partly with the quicker settings, eV": 0.08, "the path's highest hop that moves the guest": {"in which": "the guest moves 4.91 Å", "its top over the lowest pair, eV": {"r²SCAN": 3.55, "PBEsol": 3.9, "RPBE": 3.51, "optB86b-vdW": 3.63}}, "directions": "That barrier is for travel along [0 0 1] or any equivalent. A vacancy that goes further than 5.9 Å from the guest wasn't tried, and might open more directions at that barrier.", "migration barrier in all three dimensions (an upper bound), eV": {"r²SCAN": 5.03, "PBEsol": 5.01, "RPBE": 4.73, "optB86b-vdW": 4.82}, "agreement": "r²SCAN, PBEsol, RPBE and optB86b-vdW put the migration barrier from 4.55 to 4.83 eV, a spread of 6% of r²SCAN's value."}, "rates": {"about": "Each is log₁₀ of a rate in s⁻¹, as ν exp(−E/kT) with that functional's energy. ν is 4.8 THz, the frequency in a sine-shaped well of the limiting hop's r²SCAN height, length and mass. That leaves out the entropy and the number of equivalent hops, which can add two or more decades, and an error of 0.1 eV is 0.75 decades at 400 °C.", "one pair's passages over the highest saddle": {"100 °C": {"r²SCAN": -52.0, "PBEsol": -52.6, "RPBE": -48.8, "optB86b-vdW": -49.7}, "400 °C": {"r²SCAN": -23.2, "PBEsol": -23.5, "RPBE": -21.4, "optB86b-vdW": -21.9}, "800 °C": {"r²SCAN": -9.8, "PBEsol": -10.0, "RPBE": -8.7, "optB86b-vdW": -9.0}}}, "the lowest form, in r²SCAN": {"form": "The guest is on a site of Nb, 0.1 Å from its centre. Empty site: Nb (3.2 Å from the guest).", "guest's nearest atoms' distances, Å": {"Si": [2.58, 2.59, 2.64, 2.68, 2.71, 2.74, 2.77, 2.82, 2.83, 3.04], "Nb": [3.21, 3.25, 3.33]}, "guest's Bader charge, e": -0.58, "guest's Bader volume, Å³": 17.5, "guest's moment, μB": 0.0, "relaxation volume, Å³": -6.5, "atoms around the guest (x y z from it, Å)": "Si -1.25 -0.67 2.15; Si 1.28 0.53 2.19; Si -1.25 0.55 -2.26; Si 1.21 -0.73 -2.27; Si -2.34 1.37 0.04; Si 2.42 1.28 -0.07; Si -0.08 2.77 -0.02; Si -2.42 -1.45 -0.08; Si 2.43 -1.45 -0.03; Si -0.01 -3.04 -0.05; Nb 1.19 1.98 -2.23; Nb 1.19 -2.14 2.14; Nb -1.19 -2.16 -2.24"}, "the highest saddle, in r²SCAN": {"on a hop in which": "an atom of Nb moves 3.28 Å", "guest's nearest atoms' distances, Å": {"Si": [2.55, 2.55, 2.57, 2.58, 2.59, 2.67, 2.77, 2.87, 3.09, 3.15], "Nb": [3.02, 3.3]}, "guest's Bader charge, e": -0.6, "guest's Bader volume, Å³": 17.0, "guest's moment, μB": 0.0, "relaxation volume, Å³": 1.9, "atoms around the guest (x y z from it, Å)": "Si -2.35 0.89 -0.45; Si 1.11 0.75 2.17; Si 2.26 -1.23 -0.05; Si 1.04 -0.49 -2.31; Si -1.51 -0.35 2.07; Si 2.19 1.53 -0.09; Si -0.20 -2.76 -0.08; Si -1.23 0.76 -2.47; Nb 0.98 -1.90 2.13; Si -2.74 -1.41 -0.12; Si -0.35 3.13 -0.07; Nb -1.40 -1.92 -2.29; Nb 0.97 2.24 -2.27"}, "path": {"about": "Energies here are r²SCAN's with the quicker settings, over form A, which is the lowest with the final ones. These hops can be repeated without end, and each round advances the guest by 4.39 Å along [0 0 1] on average.", "forms": {"A": {"energy, eV": 0.0, "form": "The guest is on a site of Nb, 0.1 Å from its centre. Empty site: Nb (3.2 Å from the guest)."}, "B": {"energy, eV": 0.2, "form": "The guest is on a site of Nb, 0.06 Å from its centre. Empty site: Nb (4.9 Å from the guest)."}, "C": {"energy, eV": 0.19, "form": "The guest is on a site of Nb, 0.12 Å from its centre. Empty site: Nb (4.8 Å from the guest)."}}, "hops": [{"from": "A", "to": "B", "in which": "an atom of Nb moves 3.28 Å", "top, eV": 4.82}, {"from": "B", "to": "C", "in which": "an atom of Nb moves 3.31 Å", "top, eV": 4.75}, {"from": "C", "to": "C", "in which": "the guest moves 4.91 Å", "top, eV": 3.54}, {"from": "C", "to": "B", "in which": "an atom of Nb moves 3.31 Å", "top, eV": 4.75}, {"from": "B", "to": "A", "in which": "an atom of Nb moves 3.28 Å", "top, eV": 4.82}, {"from": "A", "to": "A", "in which": "the guest moves 3.07 Å", "top, eV": 1.97}]}, "notes_on_the_results": {"doubts": ["A host atom's hop limits the path, and atoms can take wrong sites well under its top. Cycles with two host atoms on wrong sites weren't tried, so the barrier is an upper bound."]}, "run_times": ["r²SCAN relaxation of the perfect supercell, in our DFT code (162 atoms): 75 s on 16 vCPUs (AMD EPYC).", "r²SCAN single points at the full cutoff, on the fine mesh with a search for lower electronic states, and on the coarse mesh, in our DFT code, 9 runs (161 to 162 atoms): 33 to 58 s each on one H100.", "single points in PBEsol, RPBE, optB86b-vdW, in our DFT code, 4 runs (161 to 162 atoms): 12 to 54 s each on one H100.", "relaxations of a reference crystal or molecule in each functional, in our DFT code, 8 runs (1 to 9 atoms): 5 to 38 s each on 8 vCPUs (AMD EPYC, Intel Xeon).", "a search for forms and paths with the learned potential PET-OMat-S 1.0, which only proposes structures (161 atoms): 626 s on 8 vCPUs (AMD EPYC).", "a stretch of the search for the lowest path, which is many r²SCAN relaxations and elastic bands, in our DFT code (161 atoms): 841 s on one H100.", "a search for single sites' forms with the learned potential PET-OMat-S 1.0, which only proposes structures, 2 runs (161 to 162 atoms): 73 to 411 s each on 4 vCPUs (AMD EPYC).", "r²SCAN relaxations of one site, in our DFT code, 2 runs (161 to 162 atoms): 192 to 396 s each on 8 vCPUs (AMD EPYC, AMD EPYC 9755)."]}